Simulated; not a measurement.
{"formula": "Sr2InTaO6", "space_group": "P2_1/c", "property": "vacancy", "of": {"defect": "In vacancy", "charge": 0}, "method": {"name": "r²SCAN supercell, relaxed in a fixed cell", "program": "dft", "known_error": "In 25 pure metals the vacancy's energy was 0.3 eV from the measured one on average and up to 1.1 eV off, and five vacancies other than O's in compounds with a gap were 0.2 to 1.1 eV too low; no alloy or metallic compound was checked, and of magnetic compounds only two oxides, whose O vacancies were 0.3 and 0.9 eV too high."}, "notes": ["It is in a supercell of 80 atoms that repeats every 11.5 Å.", "In the compound the chemical potential of In is at most its element's, and wherever it is lower, the vacancy costs less by as much.", "Only the neutral defect was calculated, though in a crystal with a gap a charged one may cost less.", "The values leave out spin–orbit coupling.", "The remaining notes are on the crystal's structure and ground state.", "In a wide-gap oxide of Ti, V, Nb, Ta, Mo or W, the gap in r²SCAN is typically 0 to 15% below the measured edge of absorption, by our tests."], "caution": "Some of these results are doubtful; see the notes after them.", "structure": {"cell": {"a": 5.735, "b": 5.766, "c": 9.933, "beta": 125.19}, "sites": [["Sr", "4e", 0.2555, 0.0292, 0.7496], ["In", "2a", 0, 0, 0], ["Ta", "2d", 0.5, 0, 0.5], ["O", "4e", 0.1913, 0.0158, 0.2606], ["O", "4e", 0.2623, 0.7064, 0.0352], ["O", "4e", 0.3327, 0.2264, 0.0375]], "relaxed_in": "r²SCAN", "starting_structure": "a measured one from the Crystallography Open Database"}, "values": {"formation_energy_with_its_atom_put_in_its_element_eV": 8.53, "the_same_with_no_atom_moved_eV": 10.75, "element_as": "tetragonal In (space group I4/mmm)", "change_of_net_moment_muB": 1.0}, "ground_state": {"method": "r²SCAN", "program": "dft", "energy_above_hull_meV_per_atom": 0, "magnetic_order": "none"}, "notes_on_the_results": {"notes": ["Relaxing moves the nearest atoms: 6 O by between 0.60 Å inwards and 0.21 Å outwards. That counts only the distance from the site, and the whole move is up to 1.48 Å. The distances that shorten by 0.4 Å or more, to under 3.6 Å, are 1 O–O from 3.03 to 1.33 Å, 1 O–Ta from 4.29 to 3.10 Å, 1 O–Sr from 4.81 to 3.51 Å, 1 O–O from 3.56 to 2.87 Å, 1 O–O from 4.25 to 3.07 Å and 1 O–O from 4.31 to 3.46 Å.", "The crystal's gap in r²SCAN is 4.79 eV, and the vacancy leaves 1.0 electrons in it, about 0.4 eV above the valence band, and 1.0 empty states in it, about 1.5 eV above the valence band. Further empty levels lie down to about 0.1 eV under the conduction band, and further filled levels lie up to about 0.2 eV above the valence band.", "Many real oxides, nitrides and halides trap a hole on one or two anions beside a cation's vacancy, and a functional without exact exchange tends to spread it. So such a vacancy's empty levels may lie much deeper in the gap, and nothing here shows that it is a shallow acceptor.", "A learned potential (PET-OMat) gave DFT its first guess. It also pushed the atoms around this vacancy to look for other minima, and the lowest that it reached in that way led DFT to the form that counts. Such a search can miss a still lower one. Seven further starting structures for DFT had a new bond between two of the vacancy's anions, or one anion moved into the empty site. Those gave no clearly lower form. Also relaxed: the same site from a starting structure with bonded anions, 0.08 eV higher (its largest move is O's 1.45 Å, its shortest new contact is O–O at 1.33 Å and its highest filled level lies about 0.5 eV above the valence band); the same site from a starting structure with bonded anions, 0.12 eV higher (its largest move is O's 1.44 Å, its shortest new contact is O–O at 1.33 Å and its highest filled level lies about 0.5 eV above the valence band); the same site from a starting structure with an anion in the empty site, 0.25 eV higher (its largest move is O's 1.65 Å, its shortest new contact is O–O at 1.33 Å and its highest filled level lies about 0.4 eV above the valence band); the same site from its first guess, 1.06 eV higher."]}, "run_times": {"this_property": ["The learned potential PET-OMat, relaxations of a supercell with a vacancy (79 atoms, 1 defect position): 39 s on 16 vCPUs (AMD EPYC).", "r²SCAN relaxation in a fixed cell, 19 runs (6 k-points): from 17 s (80 atoms, 6 steps) to 3.4 min (79 atoms, 16 steps) on 16 vCPUs, summing to 27 min.", "r²SCAN single point, 23 runs (79 atoms, spin-polarised): from 14 s (6 k-points) to 2.3 min (16 k-points) on 16 vCPUs, summing to 23 min.", "r²SCAN single point, 2 runs (20 atoms): 17 s (24 k-points) and 27 s (64 k-points) on 4 vCPUs (Intel Xeon).", "Together these used 13 vCPU-hours.", "Its runs, timed or not, include those on the perfect crystal, but not any shared ones behind its element's energy."]}}